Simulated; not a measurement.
{"formula": "HfTi5Ru6", "space_group": "Immm", "property": "Bader charges", "method": {"name": "r²SCAN, with Bader's analysis of the density", "program": "our DFT code", "known_error": "In our tests on over 100 crystals, our DFT code's and VASP's mean charges of an element differed by 0.01 e in the median, and by about 0.3 e at most, in perchlorates, where our DFT code's match a calculation with all the electrons."}, "notes": ["A Bader charge is not an oxidation state: in a salt it's usually smaller, and in an alloy it also counts how the atoms share the space.", "Our own script averages the atoms' charges, and gives any maximum of the density on a bond between two like atoms of a non-metal or metalloid to those atoms.", "Electrons between the atoms, as in an electride, count as an atom's unless the density has a maximum there.", "The values leave out spin–orbit coupling."], "structure": {"cell": {"a": 4.376, "b": 6.199, "c": 13.13}, "sites": [["Hf", "2a", 0, 0, 0], ["Ti", "2d", 0.5, 0, 0.5], ["Ti", "4i", 0, 0, 0.3334], ["Ti", "4j", 0.5, 0, 0.1692], ["Ru", "4h", 0, 0.2436, 0.5], ["Ru", "8l", 0, 0.253, 0.1689]], "relaxed_in": "r²SCAN", "starting_structure": "a calculated one from the Alexandria database"}, "values": {"mean_charges_e": {"Hf": 1.54, "Ti": 1.45, "Ru": -1.47}, "mean_basin_volumes_Å3": {"Hf": 12.2, "Ti": 9.2, "Ru": 19.9}}, "ground_state": {"method": "r²SCAN", "program": "our DFT code", "energy_above_hull_meV_per_atom": 20, "magnetic_order": "none"}, "run_times": {"this_property": ["Our DFT code, r²SCAN single point with Bader charges (12 atoms, 480 k-points): 44 s on 4 vCPUs (AMD EPYC)."]}}